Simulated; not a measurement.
{"formula": "Ag2HgGeSe4", "space_group": "I-42m", "property": "plasma frequency and Fermi velocity", "method": {"name": "r²SCAN+rVV10", "program": "The DFT code and BoltzTraP2 26.3.1", "known_error": "In our tests on 28 metals, its plasma frequencies missed the measured ones by 13% in the median and were mostly too high, most of all in the magnets Fe and FeSn, at 1.7 and 2.6 times the measured."}, "notes": ["The remaining notes are on the crystal's structure and ground state.", "r²SCAN+rVV10 puts Cu's and Ag's filled d levels too high, so such a compound's gap is typically 0.6 to 1.1 eV too narrow, and can close."], "caution": "Some of these results are doubtful; see the notes after them.", "structure": {"cell": {"a": 5.889, "c": 12.052}, "sites": [["Ag", "4d", 0, 0.5, 0.25], ["Hg", "2a", 0, 0, 0], ["Ge", "2b", 0, 0, 0.5], ["Se", "8i", 0.2273, 0.2273, 0.38]], "relaxed_in": "r²SCAN+rVV10", "starting_structure": "a calculated one, made by putting other elements into a structure from the Materials Project or the Crystallography Open Database and relaxing it with the learned potential PET-OMat"}, "values": {"plasma_frequency_eV": null, "rms_fermi_velocity_1e5_m_per_s": null, "resistivity_times_mean_free_path_1e-16_ohm_m2": null}, "ground_state": {"method": "r²SCAN+rVV10", "program": "dft", "energy_above_hull_meV_per_atom": 23, "magnetic_order": "none"}, "notes_on_the_results": {"notes": ["BoltzTraP2 interpolated the bands from 278 irreducible k-points. The sums over the Fermi surface are at 300 K, without spin–orbit coupling. The plasma frequency is Drude's, unscreened. All electrons are taken to have one mean free path λ, which isn't calculated. Correlations that make electrons heavier are left out. The figures below failed a check, so they are only a guide, and aren't given as values.", "The plasma frequency is 0.20 eV in the ab plane and 0.17 along c, with a root mean square of 0.19. The root-mean-square velocity is 3.99 × 10⁵ m/s.", "The resistivity times λ is 7200 × 10⁻¹⁶ Ω m² in the ab plane and 7300 along c, with a harmonic mean of 7200. A product of over 999 isn't given as a value, since it is only rough, and the k-mesh's noise can make it far too low.", "With under 0.02 states per eV and atom at the Fermi level the sums are unsure, since the k-meshes may miss or misjudge such small pockets of carriers. The valence and conduction bands overlap by next to nothing, if at all, so the number of carriers depends strongly on the temperature.", "A plasma frequency under 0.2 eV may be mostly the k-mesh's noise."]}, "run_times": {"this_property": ["r²SCAN+rVV10 single point with band energies (8 atoms, 200 k-points, bands at 46 k-points): 22 s on 4 vCPUs (AMD EPYC).", "r²SCAN+rVV10 single point with band energies, 4 runs (8 atoms, 200 k-points): from 11 s (bands at 100 k-points) to 21 s (bands at 320 k-points) on 16 vCPUs (AMD EPYC), summing to 64 s.", "BoltzTraP2, band interpolation and Boltzmann transport, 3 runs (8 atoms, 4 bands): from 2 s (46 irreducible k-points) to 2 s (278 irreducible k-points) on 4 vCPUs (Intel Xeon), summing to 6 s.", "Together these used 19 vCPU-minutes."]}}